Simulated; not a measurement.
{"formula": "Ca3Pd4Ge2", "space_group": "C2/m", "property": "optical response and colour of a metal", "method": {"name": "r²SCAN", "program": "dft", "known_error": "In our tests on 21 metals, its reflectance near 633 nm missed the measured one by 4 percentage points in the median, but by 19 to 28 in copper, TiN and AuAl₂, and in an earlier test by 38 in VN."}, "notes": ["The spectrum is that of independent particles, without local fields or spin–orbit coupling. The free electrons' damping isn't calculated, but taken as 0.1 eV. The transitions between bands are smeared by 0.1 eV, and their lifetimes, which would smooth peaks and dips, are left out.", "A reflectance is a flat surface's at normal incidence, and the colour is that of its mirror reflection in daylight. They and ε are means over polarisations. The film is free-standing and has that mean ε, and the sunlight is AM1.5G. The sphere is far smaller than the wavelength, and a value for a range is a mean over photon energy.", "The lowest plasmon is taken as the first energy at which ε₁ rises through zero with an ε₂ under 2, or under 5 if that zero is sharp. The strongest peak of energy loss can lie far higher. Over 8 eV ε₁ often grazes zero, so the plasmon can be many eV wide, and another zero could have counted. Its energy hasn't been tested against measurement."], "values": {"unscreened_plasma_energy_of_free_electrons_eV": 4.05, "least_unscreened_plasma_energy_over_polarisations_eV": 1.53, "polarisation_of_plasmon_and_onset": "in the direction in which the crystal conducts best", "lowest_plasmon_eV": 11.62, "interband_onset_eV": null, "reflectance_percent": {"450 nm": 39, "550 nm": 53, "633 nm": 63, "650 nm": 64}, "permittivity_at_633_nm": {"ε1": -6.6, "ε2": 9.4}, "interband_ε2": {"0.5 eV": 61, "0.75 eV": 25, "1 eV": 25, "1.25 eV": 24, "1.5 eV": 21, "2 eV": 8.8, "3 eV": 7.1, "5 eV": 5.4}, "plasmonic_quality_−ε1/ε2_at_633_nm": 0.7, "colour_CIELAB": {"L*": 78, "a*": 2, "b*": 14, "C*": 14}, "sunlight_absorbed_by_an_opaque_piece_percent": 41, "daylight_through_a_10_nm_film_percent": 45, "width_of_hyperbolic_range_eV": 0.5, "absorption_of_a_small_sphere_in_water_um2_per_um3": {"400 to 700 nm": 29, "700 to 1350 nm": 4.2}, "mean_interband_ε2_from_800_to_2500_nm": 27}, "structure": {"cell": {"a": 10.334, "b": 4.33, "c": 8.522, "beta": 100.77}, "sites": [["Ca", "2a", 0, 0, 0], ["Ca", "4i", 0.3811, 0, 0.6143], ["Pd", "4i", 0.0947, 0, 0.6377], ["Pd", "4i", 0.277, 0, 0.9156], ["Ge", "4i", 0.314, 0, 0.2207]], "relaxed_in": "r²SCAN", "starting_structure": "a calculated one from the Alexandria database"}, "ground_state": {"method": "r²SCAN", "program": "dft", "energy_above_hull_meV_per_atom": 70, "magnetic_order": "none"}, "notes_on_the_results": {"notes": ["The free electrons' plasma energy is 4.05 eV (6.1 along b, 3.2 at 24° from c and 1.5 at 14° from a). The plasmon is given for light polarised in the direction in which the crystal conducts best. That polarisation's ε₁ first rises through zero at 3.36 eV, but with an ε₂ of 4.8 that is too damped to count as a plasmon. With such a loss a zero counts only if its width is under a fifth of its energy, and this one's width is 1.49 eV. The lowest zero that is sharp, or has little loss, is the plasmon at 11.62 eV.", "For light polarised in the direction in which the crystal conducts best, the ε₂ of the transitions between bands is already over 1 at 0.3 eV, the lowest energy that is looked at, so no onset is given. A clear window, in which it stays under 1 just above the plasmon, is looked for only where the plasmon lies under 5 eV.", "At 633 nm, by axis, ε is −12 + 5.8i along b, −9.1 + 10i nearly perpendicular to the ab plane and 0.75 + 12i at 8° from a. Depending on the polarisation, the reflectance runs from 44 to 79%, a contrast of 34 points by the unrounded values.", "The absorption of a small sphere of it in water has no strong, clear peak between 0.5 and 5 eV, but rises to 72 μm² per μm³ by 5 eV. The sphere's plasmon needs ε₁ near −3.5 and a small ε₂.", "From 0.72 eV to 1.22 eV the crystal is hyperbolic: ε₁ is negative for one polarisation and positive for another, and in both larger in size than ε₂. The loss matters least at 0.84 eV, where ε is −71 + 28i along b and 16 + 13i at 4° from a. Its lower end is set by the positive ε₁, and just beyond it ε is 10 + 11i at 3° from a. Its upper end is set by the positive ε₁, and just beyond it ε is 18 + 19i at 29° from a."]}, "run_times": {"this_property": ["r²SCAN single point with independent-particle optics (9 atoms, 300 k-points, 156 bands, k·p interpolation between the k-points): 2.8 min on 4 vCPUs (AMD EPYC)."]}}